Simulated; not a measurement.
{"formula": "C8H22CeCl3O3", "space_group": "P-1", "property": "orbital make-up of the electronic states", "method": {"name": "r²SCAN+rVV10, with Löwdin's projections of the states", "program": "our DFT code", "known_error": "In our tests on 61 crystals, our DFT code and VASP agreed within 0.05 eV on a centre and 1 point on a share nine times in ten, but another choice of orbitals often changes a share by 10 to 60% of itself, and typically moves a centre by 0.1 eV, or by 0.3 for an early metal's d and 0.7 for a metal's p."}, "notes": ["Our DFT code projects the states on free atoms' orbitals, made orthogonal by Löwdin's method, and our own script averages over energy, so counts and shares are approximate.", "A shell's centre is the mean energy of the middle 80% of its filled states, over all its element's atoms, and its marks are the means around their 10% and 90% points. Its count includes its share of the bonds, so a formally empty shell has one too.", "What a shell has below the lowest energy that is counted, as in the 2s bands of N, O and F, is left out, so its count can be short.", "Energies are from the valence-band top, and states are counted down to −12 eV. A shell may have gaps between its marks, so its centre is a mean and needn't be a level. Weight in a distant band can pull a mark far out, and the centre too.", "The shares of the highest filled and the lowest empty state are means over any states that are degenerate with them. Those within 0.3 eV can differ, since a flatter band nearby can outweigh that state.", "The rest of the states lies in shells that aren't named, such as most elements' outer s, or in no orbital, as between the atoms. Most metals' empty p shells aren't projected on, so their neighbours' counts and shares take in part of that weight.", "The d shell of Ce is wide enough to take in part of the neighbours' states, so its weight in the filled states can be too high.", "These states are calculated without spin–orbit coupling, which would split Ce 4f.", "The remaining notes are on the crystal's structure and ground state.", "r²SCAN leaves the 4f electron of trivalent Ce at the Fermi level, which can make an insulator a metal. A partly filled 4f shell has several states in r²SCAN, and a calculation can end in one that is up to 0.1 eV per atom above the lowest.", "r²SCAN+rVV10 can choose the wrong magnetic order, or give one to a crystal that really has none."], "caution": "The crystal's structure or ground state is in some doubt; see the notes after the results.", "structure": {"cell": {"a": 5.624, "b": 11.242, "c": 12.896, "alpha": 70.88, "beta": 79.65, "gamma": 78.41}, "sites": [["Ce", "2i", 0.1793, 0.1608, 0.0293], ["H", "2i", 0.0173, 0.3194, 0.6518], ["H", "2i", -0.0039, 0.6005, 0.2501], ["H", "2i", 0.0959, 0.8289, 0.5526], ["H", "2i", 0.069, 0.2564, 0.2536], ["H", "2i", 0.0524, 0.5547, 0.5634], ["H", "2i", 0.0994, 0.0787, 0.5474], ["H", "2i", 0.1158, 0.2417, 0.4851], ["H", "2i", 0.1849, 0.1149, 0.8081], ["H", "2i", 0.2465, 0.036, 0.3671], ["H", "2i", 0.2848, 0.3822, 0.3281], ["H", "2i", 0.2665, 0.4375, 0.9487], ["H", "2i", 0.323, 0.529, 0.6236], ["H", "2i", 0.3448, 0.4181, 0.1824], ["H", "2i", 0.3123, 0.4573, 0.5217], ["H", "2i", 0.3458, 0.8571, 0.2987], ["H", "2i", 0.4402, 0.3227, 0.7684], ["H", "2i", 0.4101, 0.1573, 0.6255], ["H", "2i", 0.4077, 0.7201, 0.4118], ["H", "2i", 0.4635, 0.1065, 0.4005], ["H", "2i", 0.5246, 0.3576, 0.9621], ["H", "2i", 0.4329, 0.6828, 0.7335], ["H", "2i", 0.5499, 0.144, 0.1875], ["C", "2i", 0.124, 0.3685, 0.6837], ["C", "2i", 0.0893, 0.1556, 0.4696], ["C", "2i", 0.2076, 0.4835, 0.593], ["C", "2i", 0.2611, 0.228, 0.2681], ["C", "2i", 0.2777, 0.1236, 0.3782], ["C", "2i", 0.3371, 0.2741, 0.735], ["C", "2i", 0.371, 0.3436, 0.2606], ["C", "2i", 0.508, 0.2094, 0.6579], ["O", "2i", 0.2397, 0.1789, 0.8315], ["O", "2i", 0.3656, 0.3587, 0.9402], ["O", "2i", 0.3773, 0.1779, 0.1775], ["Cl", "2i", 0.1027, 0.9575, 0.7711], ["Cl", "2i", 0.1721, 0.6295, 0.9717], ["Cl", "2i", 0.2813, 0.8983, 0.0323]], "relaxed_in": "r²SCAN+rVV10", "starting_structure": "a measured one from the Crystallography Open Database"}, "values": {"filled_shells": {"Ce 5d": {"electrons_per_atom": 1.2, "centre_eV": -4.73, "lower_mark_eV": -7.5, "upper_mark_eV": -3.3}, "Ce 4f": {"electrons_per_atom": 1.2, "centre_eV": -0.3, "lower_mark_eV": -3.5, "upper_mark_eV": 0.0}, "H 1s": {"electrons_per_atom": 0.6, "centre_eV": -6.06, "lower_mark_eV": -9.9, "upper_mark_eV": -3.9}, "C 2p": {"electrons_per_atom": 3.0, "centre_eV": -5.95, "lower_mark_eV": -8.7, "upper_mark_eV": -3.8}, "O 2p": {"electrons_per_atom": 4.7, "centre_eV": -6.1, "lower_mark_eV": -9.9, "upper_mark_eV": -3.0}, "Cl 3p": {"electrons_per_atom": 5.5, "centre_eV": -3.54, "lower_mark_eV": -4.7, "upper_mark_eV": -2.8}}, "shares_within_0.3_eV_of_the_valence_band_top_percent": {"Ce 4f": 99, "Cl 3p": 1}, "shares_within_0.3_eV_of_the_conduction_band_bottom_percent": {"Ce 4f": 97, "Cl 3p": 1, "Ce 5d": 1, "O 2p": 1}, "shares_of_the_highest_filled_state_percent": {"Ce 4f": 98, "Cl 3p": 2}, "shares_of_the_lowest_empty_state_percent": {"Ce 4f": 98, "Cl 3p": 1, "Ce 5d": 1, "the rest": 1}, "other_spins_edge_below_the_valence_band_top_eV": 2.6, "other_spins_edge_above_the_conduction_band_bottom_eV": 0.82, "top_and_bottom_have_opposite_spins": false}, "ground_state": {"method": "r²SCAN+rVV10", "program": "our DFT code", "energy_above_hull_meV_per_atom": 51, "magnetic_order": "ferromagnetic", "kind_of_order_is_decided_in_this_method": false}, "notes_on_the_results": {"notes": ["The remaining notes are on the crystal's structure and ground state.", "Its volume ends 5% smaller than in the measured structure from which it began. The calculation leaves out thermal and zero-point expansion.", "The magnetic order is undecided, since the lowest states are too close to rank with confidence.", "The magnetic order is in doubt, since the runs that ranked the orders may have filled the orbitals differently.", "Beside the open 4f shell of trivalent Ce, the gap in r²SCAN+rVV10 usually opens at the 4f levels, and one of this size was typically a third of HSE06's in our tests."]}, "run_times": {"this_property": ["Our DFT code, r²SCAN+rVV10 single point with density of states (74 atoms, 45 k-points, 300-point k-mesh for the density of states, spin-polarised): 9.3 min on 32 vCPUs (AMD EPYC)."]}}